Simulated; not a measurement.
{"title": "SnH₃* → SnH* + H₂(g), at two bonded surface atoms (Ge–SnH₃ and Ge–H) on otherwise H-covered Si(110)", "sort": "elimination from an adsorbed fragment", "process": "epitaxy on Si from the vapour, or its doping, pretreatment or contamination", "equation": "SnH₃* → SnH* + H₂(g)", "surface": "H-covered Si(110): unreconstructed. Each dangling bond bears H, except at the reacting site. The site is two bonded surface atoms (Ge and Ge), of which the first bears SnH₃ and the second H. In the equation, * marks a group on the surface.", "series": [{"series": "elimination from an adsorbed fragment, as the reaction changes (crystal: Si; face: (110); cover of the other sites: H; site: two bonded surface atoms; site's atoms: Ge and Ge)", "what_changes": "the reaction", "here": "SnH₃* → SnH* + H₂(g), at two bonded surface atoms (Ge–SnH₃ and Ge–H)"}, {"series": "elimination from an adsorbed fragment, as the face changes (reaction: SnH₃* → SnH* + H₂(g); crystal: Si; cover of the other sites: H; site's atoms: Ge and Ge)", "what_changes": "the face", "here": "(110), at two bonded surface atoms (Ge–SnH₃ and Ge–H)"}, {"series": "elimination from an adsorbed fragment, as the site's atoms change (reaction: SnH₃* → SnH* + H₂(g); crystal: Si; face: (110); cover of the other sites: H; site: two bonded surface atoms)", "what_changes": "the site's atoms", "here": "at two bonded surface atoms (Ge–SnH₃ and Ge–H)"}], "method": {"slab": "The slab has 5 atomic layers, and was built at the bulk's r²SCAN+rVV10 lattice constants. Its lowest layer is held, as is the underside's ending of H. The top's reconstruction and cover were chosen, and weren't tested against others. For this record DFT relaxed all but the 24 held atoms of the slab's 87 (SnGe₂Si₅₈H₂₆), in a periodic cell of 11.53 by 10.87 Å at 90° (1.25 nm²) that is 25 Å high.", "dft": "Plane-wave PAW DFT in our DFT code, with a cutoff of 510 eV (around which the plane waves fade out), a 2×2 mesh of k-points shifted from Γ by 0.5 and 0.5 of a step, Gaussian smearing of 0.02 eV and a dipole correction. Each gas is one molecule in a box, at the same cutoff. Structures were converged on r²SCAN+rVV10's own forces, to 0.03 eV/Å unless a doubt says otherwise, by our optimiser, in which a learned potential only chooses the next point. Each energy is then a single point with a search for lower electronic states, magnetic ones included. The values in HSE06-D3(BJ), rev-vdW-DF2, RPBE and ωB97M-V are such single points on r²SCAN+rVV10's structures, and not those methods' own minima or saddles. RPBE has no dispersion term, so can put a state that dispersion binds, as it does a large adsorbed molecule, far too high.", "search": "Paths were searched with the potential PET-MAD (PET-MAD-S 1.6, learned from r²SCAN without spin), with D3(BJ) added. From 3 choices of reacting atoms it relaxed 133 poses with the bonds half made, tried to climb from 22 of them to saddles, and drove the bonds from 10 other starts, and found 15 paths, repeats included. 6 of the lowest paths were then tried in DFT. The record gives one that runs downhill from the gas if there is one, and otherwise the lowest, preferring those without side reactions. Each saddle has a negative curvature in DFT, and was followed down on both sides. A lower path, or another reaction altogether, may exist.", "clusters": "A value “on a cluster” is the slab's in ωB97M-V, plus the named method's less ωB97M-V's on H16Ge2Si4Sn, which is cut from each structure around the reacting atoms, with H on its 10 cut bonds. A gas is its own cluster. Those runs are our DFT code's, all-electron and scalar-relativistic, with the functionals in x2c-TZVPPall with added diffuse functions, and with no counterpoise correction. CCSD(T) is on restricted Hartree–Fock orbitals, with a frozen core and frozen natural orbitals, in x2c-TZVPPall, and MP2 adds the step to x2c-QZVPPall with diffuse functions, without extrapolating. Whatever the cluster leaves out, such as most of a molecule's binding by dispersion, stays the hybrid's. As a test of the cut, the change from r²SCAN+rVV10 to ωB97M-V in the barrier differs by 0.01 eV between cluster and slab, or 0% of that value.", "zero_point_terms": "They are harmonic, from the vibrations of 5 atoms at and around the reacting bonds, with all the others held. Each is for r²SCAN+rVV10's own states, and needn't suit a method whose value is between others.", "warnings": "The optimiser's points go through the program's interface for dynamics, which can warn of a trajectory's energy whenever the search jumps to an unrelated structure. A real change of electronic state at a given structure shows against its single point, and is then listed as a doubt."}, "known_errors": ["This sort of step hasn't been checked against measurements. Where 17 of our saddles' energies from the gas were set against experiments, mostly for small molecules on silicon and metals, r²SCAN+rVV10 was off by 0.38 eV on average (70% of their mean size), and too low in 16. On the same structures the error was 0.30 eV (55%) in rev-vdW-DF2, 0.28 eV (51%) in RPBE.", "In 94 random steps of this kind, a second search with two to four times the tries found a path more than 0.1 eV lower, or one with no barrier, in 6, where barriers averaged 1.0 eV. Six slower ones hadn't ended, and neither search can find a mechanism that wasn't among its routes.", "On our structures, mostly of non-metals, VASP's single points repeated 133 of r²SCAN+rVV10's barriers to 0.008 eV on average (1% of their mean size), and 159 reaction energies to 0.012 eV (1%). A finer k-mesh moved such values by under 0.01 eV on average (under 1%), and by 0.17 eV at most.", "Energies are electronic ones, extrapolated to no smearing, with no zero-point, thermal or entropy terms and no spin–orbit coupling. They hold for this slab and coverage, and the slab's size wasn't varied for this case."], "doubts": ["Some of these results are doubtful; see the notes after them."], "reacting_bonds": {"site_and_mechanism": "the group's H leaves with one of its own H atoms", "bonds_to_form": ["H86–H85"], "bonds_to_break": ["Sn84–H86", "Sn84–H85"]}, "outcome": "One saddle was found on the path.", "values": [{"quantity": "barrier", "definition": "The energy of the saddle less that of the surface before the step. The path itself starts 1.04 eV above the latter, and no barrier between those two was calculated.", "eV": {"r²SCAN+rVV10": 1.37, "CCSD(T) on a cluster": 1.5, "HSE06-D3(BJ)": 1.43, "rev-vdW-DF2": 1.19, "RPBE": 1.25, "ωB97M-V": 1.59}, "agreement": "The slab's 4 methods with dispersion span 0.40 eV, or 29% of r²SCAN+rVV10's value.", "zero_point_term_to_add_eV": {"r²SCAN+rVV10": -0.08}}, {"quantity": "reverse barrier", "definition": "The energy of the saddle less that of the path's end.", "eV": {"r²SCAN+rVV10": 0.86, "CCSD(T) on a cluster": 0.97, "HSE06-D3(BJ)": 0.93, "rev-vdW-DF2": 0.93, "RPBE": 0.96, "ωB97M-V": 0.94}, "agreement": "The slab's 4 methods with dispersion span 0.08 eV, or 9% of r²SCAN+rVV10's value.", "zero_point_term_to_add_eV": {"r²SCAN+rVV10": -0.01}}, {"quantity": "reaction energy", "definition": "The energy of the products apart less that of the surface before the step. It's negative where the step releases energy. The surface after was relaxed from this path's end, and may not be in its lowest form.", "eV": {"r²SCAN+rVV10": 0.56, "CCSD(T) on a cluster": 0.6, "HSE06-D3(BJ)": 0.56, "rev-vdW-DF2": 0.31, "RPBE": 0.27, "ωB97M-V": 0.72}, "agreement": "The slab's 4 methods with dispersion agree on the sign, and span 0.41 eV, or 73% of r²SCAN+rVV10's value. RPBE, without dispersion, has the same sign as r²SCAN+rVV10.", "zero_point_term_to_add_eV": {"r²SCAN+rVV10": -0.11}}, {"quantity": "reaction energy before anything leaves", "definition": "The energy of the path's end less that of the surface before the step.", "eV": {"r²SCAN+rVV10": 0.51, "CCSD(T) on a cluster": 0.53, "HSE06-D3(BJ)": 0.5, "rev-vdW-DF2": 0.26, "RPBE": 0.3, "ωB97M-V": 0.65}, "agreement": "The slab's 4 methods with dispersion agree on the sign, and span 0.39 eV, or 76% of r²SCAN+rVV10's value. RPBE, without dispersion, has the same sign as r²SCAN+rVV10.", "zero_point_term_to_add_eV": {"r²SCAN+rVV10": -0.06}}, {"quantity": "desorption energy of what leaves", "definition": "The energy of the products apart less that of the path's end. It includes the surface's relaxation afterwards, and no barrier to it was searched for.", "eV": {"r²SCAN+rVV10": 0.05, "CCSD(T) on a cluster": 0.06, "HSE06-D3(BJ)": 0.07, "rev-vdW-DF2": 0.05, "RPBE": -0.03, "ωB97M-V": 0.07}, "agreement": "The slab's 4 methods with dispersion agree on the sign, and span 0.02 eV.", "zero_point_term_to_add_eV": {"r²SCAN+rVV10": -0.04}}], "rate_constants": {"about": "log₁₀ of rates in s⁻¹ over one saddle at one site, by harmonic transition-state theory. Each takes its method's energies, and r²SCAN+rVV10's quantum vibrations of the atoms that the zero-point terms cover, with those under 50 cm⁻¹ raised to that. The spread is that of the methods with dispersion. It isn't the whole error, since tunnelling, other paths, anharmonic motion and the other atoms' entropy are left out. None is given where a barrier is too low for the theory, or from a molecule that the method binds by under 3kT. They haven't been checked against measurements, and aren't rates of growth or etching.", "tables": [{"of": "From the surface before the step over the saddle.", "rates": [{"celsius": 400, "log10_per_second": {"r²SCAN+rVV10": 3.2, "CCSD(T) on a cluster": 2.2, "HSE06-D3(BJ)": 2.8, "rev-vdW-DF2": 4.6, "RPBE": 4.1, "ωB97M-V": 1.6}, "spread_in_decades": 3.0}, {"celsius": 600, "log10_per_second": {"r²SCAN+rVV10": 5.5, "CCSD(T) on a cluster": 4.7, "HSE06-D3(BJ)": 5.2, "rev-vdW-DF2": 6.5, "RPBE": 6.2, "ωB97M-V": 4.2}, "spread_in_decades": 2.3}, {"celsius": 800, "log10_per_second": {"r²SCAN+rVV10": 6.9, "CCSD(T) on a cluster": 6.3, "HSE06-D3(BJ)": 6.6, "rev-vdW-DF2": 7.8, "RPBE": 7.5, "ωB97M-V": 5.9}, "spread_in_decades": 1.9}, {"celsius": 1000, "log10_per_second": {"r²SCAN+rVV10": 7.9, "CCSD(T) on a cluster": 7.4, "HSE06-D3(BJ)": 7.7, "rev-vdW-DF2": 8.6, "RPBE": 8.4, "ωB97M-V": 7.0}, "spread_in_decades": 1.6}]}]}, "states": {"about": "All of these are r²SCAN+rVV10's, unless a key names another method. An atom's number is its place in the cell, and a bonded neighbour is any atom within about 1.3 times the sum of the covalent radii, which at a saddle can be a mere contact. Energies count from the surface before the step, with any arriving gas far away. An imaginary wavenumber is from DFT's curvature along a direction that the optimiser's model gave, so its size is a lower limit. Stiff vibrations are the harmonic ones above 1300 cm⁻¹, of the atoms around the reacting bonds alone. Bader's charges are left out where their basins were doubtful, and on a slab with covalent bonds between like atoms, where their signs can mislead. Löwdin's are on another scale, and are too positive by the electrons that their orbitals miss, as their mean shows. A slab's gap and edges are those of the whole thin slab at its k-points, surface states and underside included, so they aren't the material's own. Those points omit Γ, so they can overstate even the slab's gap, and serve only to compare states. Where a molecule has no bound empty level, its LUMO is a state of its box. The dipole is the whole cell's, and is positive where its positive end is on top.", "in_order": [{"state": "the surface before the step", "is": "a minimum", "energy_eV": 0.0, "lengths_Å": {"H86–H85": 2.78, "Sn84–H86": 1.72, "Sn84–H85": 1.71}, "stiff_vibrations_per_cm": [1892, 1900, 1926], "bonded_neighbours_Å": {"Sn84": "H85 1.71, H87 1.72, H86 1.72, Ge5 2.62", "H85": "Sn84 1.71", "H86": "Sn84 1.72"}, "loewdin_charges_e": {"Sn84": 0.5, "H85": -0.1, "H86": -0.1, "mean of all atoms": 0.04}, "gap_eV": {"r²SCAN+rVV10": 2.04, "HSE06-D3(BJ)": 2.47}, "band_edges_from_the_vacuum_eV": {"r²SCAN+rVV10": {"highest_filled": -5.32, "lowest_empty": -3.28}, "HSE06-D3(BJ)": {"highest_filled": -5.56, "lowest_empty": -3.09}}, "dipole_e_Å": -0.03}, {"state": "the path's start", "is": "a minimum", "energy_eV": 1.04, "lengths_Å": {"H86–H85": 2.35, "Sn84–H86": 1.78, "Sn84–H85": 2.1}, "other_bonds_since_the_reactants": "Ge5–H85 formed, and Ge5–Sn84 parted"}, {"state": "the saddle", "is": "a saddle", "energy_eV": 1.37, "lengths_Å": {"H86–H85": 1.21, "Sn84–H86": 1.85, "Sn84–H85": 1.98}, "angles_deg": {"Sn84–H86–H85": 78, "Sn84–H85–H86": 66}, "imaginary_wavenumber_per_cm": 1059, "stiff_vibrations_per_cm": [1316, 1561, 1707], "bonded_neighbours_Å": {"Sn84": "H87 1.78, H86 1.85, H85 1.98, Ge5 2.91", "H85": "Ge5 1.85, Sn84 1.98", "H86": "Sn84 1.85"}, "loewdin_charges_e": {"Sn84": 0.27, "H85": 0.07, "H86": -0.07, "mean of all atoms": 0.04}, "gap_eV": {"r²SCAN+rVV10": 2.02, "HSE06-D3(BJ)": 2.46}, "dipole_e_Å": 0.04, "other_bonds_since_the_reactants": "Ge5–H85 formed"}, {"state": "the path's end", "is": "a minimum", "energy_eV": 0.51, "lengths_Å": {"H86–H85": 0.74, "Sn84–H86": 3.81, "Sn84–H85": 3.56}, "stiff_vibrations_per_cm": [1740, 4402], "bonded_neighbours_Å": {"Sn84": "H87 1.77, H78 2.10, Ge5 2.74", "H85": "H86 0.74", "H86": "H85 0.74"}, "loewdin_charges_e": {"Sn84": 0.29, "H85": 0.03, "H86": 0.04, "mean of all atoms": 0.04}, "gap_eV": {"r²SCAN+rVV10": 1.8, "HSE06-D3(BJ)": 2.24}, "dipole_e_Å": 0.05, "other_bonds_since_the_reactants": "H78–Sn84 formed"}, {"state": "the surface after the step", "is": "a minimum", "stiff_vibrations_per_cm": [1743], "bonded_neighbours_Å": {"Sn84": "H87 1.77, H78 2.11, Ge5 2.74"}, "loewdin_charges_e": {"Sn84": 0.29, "mean of all atoms": 0.04}, "gap_eV": {"r²SCAN+rVV10": 1.8, "HSE06-D3(BJ)": 2.24}, "band_edges_from_the_vacuum_eV": {"r²SCAN+rVV10": {"highest_filled": -5.2, "lowest_empty": -3.4}, "HSE06-D3(BJ)": {"highest_filled": -5.41, "lowest_empty": -3.17}}, "dipole_e_Å": 0.04, "other_bonds_since_the_reactants": "H78–Sn84 formed"}, {"state": "the leaving gas", "is": "a molecule of H₂", "lengths_Å": {"H86–H85": 0.74}, "stiff_vibrations_per_cm": [4432], "bonded_neighbours_Å": {"H85": "H86 0.74", "H86": "H85 0.74"}, "loewdin_charges_e": {"H85": 0.04, "H86": 0.04, "mean of all atoms": 0.04}, "homo_lumo_gap_eV": {"r²SCAN+rVV10": 10.91, "HSE06-D3(BJ)": 11.49}}]}, "structures": {"about": "Positions in Å of the reacting groups and the atoms that hold them, with the vacuum along +z. The slab is periodic in its plane, so two bonded atoms may be printed a cell apart. The minima and saddles are r²SCAN+rVV10's.", "the path's start": "Ge5 5.79 2.69 14.84; H78 3.83 5.91 16.09; Sn84 5.79 3.23 18.01; H85 5.80 3.80 15.99; H86 5.80 5.01 18.00; H87 7.55 3.19 17.79", "the saddle": "Ge5 5.79 2.73 14.96; H78 3.78 5.94 16.09; Sn84 5.75 3.28 17.81; H85 5.81 4.21 16.06; H86 5.73 4.95 17.01; H87 7.52 3.38 17.68", "the path's end": "Ge5 5.73 2.88 15.05; H78 3.82 5.81 16.04; Sn84 4.80 4.34 17.18; H85 4.28 7.68 18.30; H86 3.54 7.76 18.26; H87 6.16 5.46 17.28"}, "notes_on_the_results": {"doubts": ["As relaxed, the path's start differs from the surface as it was built and described: it has gained 1 Ge–H bond.", "The path's start lies 1.04 eV above the surface before the step. No path up to it was converged, so a higher saddle may lie there."]}, "run_times": ["relaxations with the learned potential PET-MAD and D3(BJ) (87 atoms): 24 s on 8 vCPUs (Intel Xeon).", "search for the step's paths with the learned potential PET-MAD and D3(BJ) (87 atoms): 1,364 s on 16 vCPUs (AMD EPYC).", "r²SCAN+rVV10 relaxation in our DFT code, with the learned potential PET-MAD choosing the steps, 2 runs (85 to 87 atoms): 43 to 498 s each on 16 vCPUs (AMD EPYC, Intel Xeon).", "r²SCAN+rVV10 single point in our DFT code, with a search for lower electronic states, 6 runs (85 to 87 atoms): 60 to 85 s each on 16 vCPUs (AMD EPYC).", "r²SCAN+rVV10 search for saddles and their ends in our DFT code, with the learned potential PET-MAD choosing the steps (87 atoms): 686 s on 16 vCPUs (AMD EPYC).", "r²SCAN+rVV10 relaxation of a molecule in our DFT code, with the learned potential PET-MAD choosing the steps (2 atoms): 13 s on 8 vCPUs (AMD EPYC).", "r²SCAN+rVV10 single point of a molecule in our DFT code, with a search for lower electronic states (2 atoms): 17 s on 8 vCPUs (AMD EPYC).", "rev-vdW-DF2 single point of a molecule in our DFT code, with a search for lower electronic states (2 atoms): 9 s on 8 vCPUs (AMD EPYC).", "RPBE single point of a molecule in our DFT code, with a search for lower electronic states (2 atoms): 5 s on 8 vCPUs (AMD EPYC).", "HSE06-D3(BJ) single point of a molecule in our DFT code, with a search for lower electronic states (2 atoms): 9 s on 8 vCPUs (AMD EPYC).", "ωB97M-V single point of a molecule in our DFT code, with a search for lower electronic states (2 atoms): 28 s on 8 vCPUs (AMD EPYC).", "rev-vdW-DF2 single point in our DFT code, with a search for lower electronic states (87 atoms): 36 s on 16 vCPUs (AMD EPYC).", "RPBE single point in our DFT code, with a search for lower electronic states (87 atoms): 28 s on 16 vCPUs (AMD EPYC).", "HSE06-D3(BJ) single point in our DFT code, with a search for lower electronic states (87 atoms): 19 s on one H100.", "ωB97M-V single point in our DFT code, with a search for lower electronic states (87 atoms): 41 s on one H100.", "rev-vdW-DF2 single points on 3 structures in our DFT code, with a search for lower electronic states (87 atoms): 123 s on 16 vCPUs (AMD EPYC).", "RPBE single points on 3 structures in our DFT code, with a search for lower electronic states (87 atoms): 106 s on 16 vCPUs (AMD EPYC).", "HSE06-D3(BJ) single points on 3 structures in our DFT code, with a search for lower electronic states (87 atoms): 48 s on one H100.", "ωB97M-V single points on 3 structures in our DFT code, with a search for lower electronic states (87 atoms): 120 s on one H100.", "r²SCAN+rVV10 force constants by finite differences in our DFT code, 4 runs (85 to 87 atoms): 148 to 255 s each on 16 vCPUs (AMD EPYC).", "r²SCAN+rVV10 force constants by finite differences in our DFT code (2 atoms): 20 s on 8 vCPUs (AMD EPYC).", "single points of a molecule or a capped cluster in HSE06-D3(BJ), ωB97M-V, r²SCAN+rVV10, in a triple-zeta basis, in our DFT code, 5 runs (2 to 23 atoms): 4 to 43 s each on 8 vCPUs (Intel Xeon).", "CCSD(T) of a molecule or a capped cluster in a triple-zeta basis, with MP2 in a quadruple-zeta one, in our DFT code, 4 runs (21 to 23 atoms): 98 to 208 s each on 32 vCPUs (Intel Xeon).", "CCSD(T) of a molecule or a capped cluster in a triple-zeta basis, with MP2 in a quadruple-zeta one, in our DFT code (2 atoms): 5 s on 8 vCPUs (Intel Xeon)."]}